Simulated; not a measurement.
{"formula": "Ba2CdB6O12", "space_group": "R-3", "property": "effective masses", "method": {"name": "r²SCAN without spin–orbit coupling or phonons, as the bare bands' conductivity masses, averaged over each edge's carriers at 300 K", "program": "The DFT code and BoltzTraP2 26.3.1", "known_error": "We have no test on bands as narrow as its holes', whose masses depend strongly on the functional, and whose real carriers often hop as small polarons, while in our tests the electrons' masses of 12 semiconductors were 8% off HSE06's."}, "notes": ["A carrier's mass is the harmonic mean over directions.", "The distance to the next band is the least at one k-point, among the states within 0.1 eV of the edge.", "Coordinates of k are in the reciprocal axes of the conventional cell.", "The remaining notes are on the crystal's structure and ground state.", "The gap in r²SCAN is typically 20 to 30% too narrow, by our tests."], "values": {"electron_mass_mₑ": 0.57, "electron_masses_by_direction_mₑ": {"in the ab plane": 0.65, "along c": 0.45}, "electron_density_of_states_mass_mₑ": 0.56, "effective_density_of_conduction_states_at_300_K_per_cm3": 1.1e+19, "conduction_bottom_at": "Γ", "distance_to_the_next_conduction_band_eV": 1.6, "hole_mass_mₑ": 3.2, "hole_masses_by_direction_mₑ": {"in the ab plane": 2.5, "along c": 8.1}, "hole_density_of_states_mass_mₑ": 9.3, "effective_density_of_valence_states_at_300_K_per_cm3": 7.2e+20, "valence_top_at": "zone-boundary point k = (0, 0.5, 1)", "distance_to_the_next_valence_band_eV": 0.08}, "structure": {"cell": {"a": 7.161, "c": 17.268}, "sites": [["Ba", "6c", 0, 0, 0.2092], ["Cd", "3a", 0, 0, 0], ["B", "18f", 0.0478, 0.2187, 0.5861], ["O", "18f", 0.0008, 0.2488, 0.9141], ["O", "18f", 0.0455, 0.211, 0.4119]], "relaxed_in": "r²SCAN", "starting_structure": "a calculated one from the Materials Project"}, "ground_state": {"method": "r²SCAN", "program": "dft", "energy_above_hull_meV_per_atom": 0, "magnetic_order": "none"}, "run_times": {"this_property": ["r²SCAN single point with band energies, 6 runs (21 atoms, 50 k-points): from 7 s (bands at 56 k-points) to 23 s (bands at 320 k-points) on 16 vCPUs (AMD EPYC), summing to 87 s.", "r²SCAN single point with band energies (21 atoms, 50 k-points, bands at 1 k-point): 8 s on 4 vCPUs (AMD EPYC).", "BoltzTraP2, band interpolation and Boltzmann transport (21 atoms, 4 bands, 618 irreducible k-points): 17 s on 4 vCPUs (AMD EPYC).", "Together these used 25 vCPU-minutes."]}}